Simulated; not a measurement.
{"formula": "CsAuPaS3", "space_group": "Cmcm", "property": "magnetic ground state among collinear orders", "method": {"name": "r²SCAN+rVV10", "program": "dft", "known_error": "On compounds of Ce, Yb and the actinides in our tests, it told rightly whether a magnet has a net moment or is an antiferromagnet in 29 of 41, and gave moments to 30 of 43 that have no magnetic order. Its competing phases and elements may have used any of our builds. Put on one zero, their energies agreed within 0.13 meV per atom in nine of ten, but about one magnetic run in fifty ended in another state."}, "notes": ["The moments are spins alone, and a site's is that within a sphere whose radius is about 0.4 of its atom's shortest bond.", "The values with spin–orbit coupling rest on a further run, with no atom moved and the spins started along c. All the others leave it out.", "Few compounds of Pa have been made, so a missing competing phase is likelier than usual.", "A partly filled 5f shell has several states in r²SCAN, and a calculation can end in one that is up to 0.1 eV per atom above the lowest, with another gap and another ranking of the magnetic orders.", "The moments on protactinium are the spins alone, without the orbital moment, which opposes the spin and is usually as large or larger. The real moments on protactinium, and their order, may be quite different, or they may vanish.", "The fillings of the 5f orbitals in these states weren't compared, so some of the difference between them may not be a coupling of the spins.", "r²SCAN puts the filled 5f levels of protactinium too high and the empty ones too low, so the real gap may be much wider than r²SCAN's.", "With spin–orbit coupling a gap in r²SCAN+rVV10 is usually too narrow, so it needn't be nearer the real one than the gap without."], "caution": "Some of these results are doubtful; see the notes after them.", "structure": {"cell": {"a": 4.13, "b": 15.243, "c": 10.483}, "sites": [["Cs", "4c", 0, 0.2598, 0.25], ["Au", "4c", 0, 0.5543, 0.25], ["Pa", "4a", 0, 0, 0], ["S", "4c", 0, 0.9448, 0.25], ["S", "8f", 0, 0.3809, 0.5393]], "relaxed_in": "r²SCAN+rVV10", "starting_structure": "a guess, made by putting other elements into a known structure and scaling its cell"}, "values": {"magnetic_order": "antiferromagnetic", "kind_of_order_is_decided_in_this_method": true, "net_moment_μB_per_formula_unit": 0.0, "site_moments_μB": {"Pa": [0.94, -0.94]}, "with_spin_orbit": {"sizes_of_spin_moments_μB": {"Pa": 0.85}}, "without_it_on_the_same_k_points": {"sizes_of_spin_moments_μB": {"Pa": 0.94}}, "list_of_orders": [{"order": "the ground state's order (spins opposed in all of the Pa–Pa pairs at 4.05 Å, all at 5.20 Å and half at 7.98 Å)", "energy_meV_per_magnetic_atom": -55}, {"order": "spins opposed in all of the Pa–Pa pairs at 4.05 Å, half at 5.20 Å and half at 7.98 Å", "energy_meV_per_magnetic_atom": -54}, {"order": "spins opposed in all of the Pa–Pa pairs at 4.05 Å, none at 5.20 Å and half at 7.98 Å", "energy_meV_per_magnetic_atom": -53}, {"order": "parallel spins", "energy_meV_per_magnetic_atom": 0}]}, "ground_state": {"method": "r²SCAN+rVV10", "program": "dft", "energy_above_hull_meV_per_atom": 114}, "notes_on_the_results": {"notes": ["By their coarse meshes of k-points, the list's energies can be several meV off.", "Spins are opposed in all of the Pa–Pa pairs at 4.13 Å and in all at 5.24 Å. The spins form alternating (112) layers, 3.2 Å apart. The pairs that S bridges at over 140° are Pa–S–Pa at 5.24 Å (144°), all opposed.", "This is the lowest state found from ten collinear starts. The list's distances and energies, per Pa, are from rougher runs with fewer k-points, on the structure relaxed from parallel spins. With the two compared states relaxed and with the full k-points, this state lies 72 meV per Pa below parallel spins. The list leaves out further states, from +0.2 up. In the list, the state at 0 is a metal."]}}